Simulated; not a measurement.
{"formula": "Y2Ni2In", "space_group": "P4/mbm", "property": "surface energy and work function", "of": {"face": "(1 1 0)", "terminations": ["Y, with 2 In at 0.75 Å beneath it as cut", "Ni, with Y2Ni2 at 1.22 Å beneath it as cut"]}, "method": {"name": "r²SCAN on a slab", "program": "dft", "known_error": "In our r²SCAN tests, work functions were 0.2 eV too low on average and up to 0.7 (37 faces of 16 crystals), and five elements' mean surface energies within 21% of measurement; compounds' are untested."}, "notes": ["The slab has no spin, so any moment that Ni would take up at the face is left out.", "The surface stress is rough: in our test on one face of a metal, it went from 0.8 to 1.9 N/m with the mesh and the thickness.", "The cut breaks 15.7 Y–Ni (2.82 to 2.87 Å), 10.5 Ni–In (2.95 Å) and 10.5 Y–In (3.27 Å) bonds per nm², for the two new faces together.", "The slab's two sides differ, so its energy and stress are their means, and any pair of numbers is in the order of the terminations.", "The slab is bare and stoichiometric. A learned potential (PET-OMat) chose its cut and starting positions, from which r²SCAN relaxed it, with its middle held. A reconstruction may have been missed, and no other thickness was tried.", "The remaining notes are on the crystal's structure and ground state.", "A real form can lie above another if it is made at high pressure or temperature. DFT can also misrank two forms, as r²SCAN puts rutile above anatase, and hcp Co above bcc."], "values": {"mean_surface_energy_J_per_m2": 1.37, "work_function_eV": [3.38, 3.92], "mean_tensile_surface_stress_averaged_over_directions_N_per_m": 0.8, "outer_atoms_move_out_from_slab_middle_A": [{"Y": -0.14}, {"Ni": -0.14}]}, "structure": {"cell": {"a": 7.374, "c": 3.656}, "sites": [["Y", "4g", 0.1776, 0.6776, 0], ["Ni", "4h", 0.3833, 0.8833, 0.5], ["In", "2b", 0, 0, 0.5]], "relaxed_in": "r²SCAN", "starting_structure": "a calculated one from the Materials Project", "slab": {"atoms": 30, "thickness_A": 15.6, "surface_cell": {"a": 3.66, "b": 10.43, "gamma": 90.0}}}, "ground_state": {"method": "r²SCAN", "program": "dft", "energy_above_hull_meV_per_atom": 34, "magnetic_order": "none"}, "notes_on_the_results": {"notes": ["Another cut of this face gives 1.43 J/m².", "The remaining notes are on the crystal's structure and ground state.", "The crystal lies 34 meV per atom above another structure of this formula, one from the Materials Project in space group Cmmm."]}, "run_times": {"this_property": ["The learned potential PET-OMat, first guess at the structure, which DFT may not use (10 atoms): 9 s on 4 vCPUs (AMD EPYC).", "The learned potential PET-OMat, screening and relaxations of candidate slabs, 3 runs (at most 112 atoms): from 33 s (1 face) to 4.9 min (10 faces) on 16 vCPUs (AMD EPYC), summing to 6.6 min.", "r²SCAN relaxation in a fixed cell, 4 runs (cell with vacuum, 5 steps): from 33 s (20 atoms, 50 k-points) to 67 s (30 atoms, 40 k-points) on 16 vCPUs (AMD EPYC), summing to 3.5 min.", "r²SCAN single point, 7 runs: from 26 s (10 atoms, 1,080 k-points) to 88 s (40 atoms, 48 k-points, cell with vacuum) on 16 vCPUs (AMD EPYC), summing to 5.5 min.", "Together these used 4.2 vCPU-hours.", "These runs were for 4 cuts of its faces together."]}}